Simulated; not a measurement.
{"title": "HF breaking the Ti–O back bond of (*O)₂TiF₂, on α-cristobalite SiO₂(101) with 4.9 single silanols per nm² (after 1 HF)", "sort": "cleavage of a back bond", "process": "chemical etching, by neutral molecules or atoms in a vacuum, with no ions, light or solvent", "equation": "(*O)₂TiF₂ + HF(g) → (*O)TiF₃ + *OH", "notation": "A star marks an atom that is bound to the rest of the solid, a dot a dangling bond, and (g) one molecule or atom in the gas.", "surface": "α-cristobalite SiO₂(101) with 4.9 single silanols per nm². Ti took the place of the reacting Si atom. On the reacting Ti atom, F took the place of OH. The surface had already been through (*O)₃TiF + HF(g) → (*O)₂TiF₂···*OH. Each earlier step gave the lowest such product that a search found, whatever its barrier. The reacting atom also has a dative bond to *OH, which the step's equation leaves out.", "molecules": ["HF, hydrogen fluoride"], "series": [{"series": "A molecule breaks one of a surface atom's bonds (the proton's relay: none; the surface: α-cristobalite SiO₂(101) with 4.9 single silanols per nm²; the site: 1; the bond: to *O (a back bond); the atom's end groups: F₂; the atom's bonds to the solid: 2; the earlier steps: 1 × HF; the reacting element: Ti)", "what_changes": "the etchant", "here": "HF"}, {"series": "A molecule breaks one of a surface atom's bonds (the etchant: HF; the surface: α-cristobalite SiO₂(101) with 4.9 single silanols per nm²; the site: 1; the bond: to *O (a back bond); the atom's end groups: F₂; the atom's bonds to the solid: 2; the earlier steps: 1 × HF; the reacting element: Ti)", "what_changes": "the proton's relay", "here": "none"}, {"series": "A molecule breaks one of a surface atom's bonds (the etchant: HF; the proton's relay: none; the surface: α-cristobalite SiO₂(101) with 4.9 single silanols per nm²; the site: 1; the bond: to *O (a back bond); the atom's end groups: F₂; the atom's bonds to the solid: 2; the earlier steps: 1 × HF)", "what_changes": "the reacting element", "here": "Ti"}, {"series": "A molecule breaks one of a surface atom's bonds (the etchant: HF; the proton's relay: none; the surface: α-cristobalite SiO₂(101) with 4.9 single silanols per nm²; the site: 1; the atom's end groups at first: F; the reacting element: Ti; the kind of bond: one to the solid; the earlier steps' gas: HF)", "what_changes": "the number of earlier steps on that atom", "here": "1, (*O)₂TiF₂, bond to *O (a back bond)"}], "method": {"slab": "The slab was cut from the bulk crystal, with two sheets of tetrahedra. Its lowest layers are held at the bulk's places, and their cut bonds are capped with H. Its top was annealed with the learned potential PET-MAD-S 1.6, and r²SCAN+rVV10 then chose among several forms. For this record DFT relaxed all but the 40 held atoms of the slab's 113 (TiSi₃₁H₁₆O₆₃F₂), in a periodic cell of 12.86 by 12.86 Å at 99° (1.63 nm²) that is 22.5 Å high. The cell's sides and the held atoms' places were set beforehand, with our DFT code, another plane-wave PAW code.", "dft": "Plane-wave PAW DFT in VASP 6.6.1, with a cutoff of 500 eV, the Γ point alone, Gaussian smearing of 0.01 eV and a dipole correction. Each gas is one molecule in a box, at the same cutoff. The PAW datasets are VASP's F_GW_new, H_GW, O_GW_new, Si and Ti_sv_GW, whose projectors are applied in real space on slabs. Structures were converged on r²SCAN+rVV10's own forces, to 0.03 eV/Å unless a doubt says otherwise, by our optimiser, in which a learned potential only chooses the next point. Each energy is then a single point from a fresh start, with its total moment held at a whole number. Where a closed shell on a slab had orbitals that polarise easily, or a narrow gap, a start with opposed moments was tried too, and a triplet if that won, if the gap was narrow or, in r²SCAN+rVV10, if one atom had filled and empty levels close together. A molecule with a small gap was tried at other total moments. Other methods began from r²SCAN+rVV10's moments, and on a slab kept an open shell's total. The lowest state is given, and that search can miss a lower one. The values in HSE06-D3(BJ), rev-vdW-DF2 and RPBE are such single points on r²SCAN+rVV10's structures, and not those methods' own minima or saddles. RPBE has no dispersion term, so can put a state that dispersion binds, as it does a large adsorbed molecule, far too high. The values on a finer k-mesh are single points on the same structures. Short launches in RPBE start each run, seed its spins, and print the charges of r²SCAN+rVV10's orbitals, which they then hold still. Their energies and forces, of which VASP can warn, aren't used. HSE06's exact exchange is on VASP's coarser grid (PRECFOCK = Fast), which by an estimate puts about 1% of such cases off by 0.02 to 0.05 eV, or over 10% of a small value.", "search": "Paths were searched with the potential PET-MAD (PET-MAD-S 1.6, learned from r²SCAN without spin), with D3(BJ) added. From 2 choices of reacting atoms it relaxed 160 poses with the bonds half made, tried to climb from 10 of them to saddles, and drove the bonds from 16 other starts, and found 22 paths, repeats included. 3 of the lowest paths were then tried in DFT. The record gives one that runs downhill from the gas if there is one, and otherwise the lowest, preferring those without side reactions. Each saddle has a negative curvature in DFT, and was followed down on both sides. A lower path, or another reaction altogether, may exist. Any barrier between the gas and the path's start wasn't searched for in DFT. Beside those counts, a second search from 26 new starts, with another learned potential, offered DFT two further paths. The path that is given came from it. The lowest product was also sought by a second search, from new starts.", "clusters": "A value “on a cluster” is the slab's in HSE06-D3(BJ), plus the named method's less HSE06-D3(BJ)'s on H13F3O4Si3Ti, which is cut from each structure around the reacting atoms, with H on its 10 cut bonds. A gas is its own cluster. Those runs are PySCF's, all-electron and scalar-relativistic (X2C), with density fitting and no counterpoise correction. The functionals are in x2c-TZVPPall with added diffuse functions, and the VV10 and rVV10 terms are evaluated on densities that were converged without them. Whatever the cluster leaves out, such as most of a molecule's binding by dispersion, stays the hybrid's. As a test of the cut, the change from r²SCAN+rVV10 to HSE06-D3(BJ) in the barrier differs by 0.03 eV between cluster and slab, or 6% of that value. In six steps of deposition, ωB97M-V's values on a cluster lay a mean 0.07 eV (6%) from its values on the whole slab in our DFT code, mostly binding more, and 0.19 eV (25%) for one adsorption.", "zero_point_terms": "They are harmonic, from the vibrations of 10 atoms at and around the reacting bonds, with all the others held. DFT's are from central differences of 0.03 Å, which soften the turning of an X–H, so that a free H₂'s or HF's reads up to about 200i cm⁻¹. "}, "known_errors": ["Where 17 saddles from the same search were set against experiments, mostly for small molecules on silicon and metals, r²SCAN+rVV10's energy from the gas was off by 0.38 eV on average (70% of their mean size), and too low in 16. Against seven measured activation energies of eliminations from silanes, halodisilanes and germanes in the gas, r²SCAN+rVV10 with zero-point terms was off by 0.18 eV on average (8%), and missed our mark on the changes between like reactions (0.28 eV off, or about 100% of their mean size). On those molecules ωB97M-V (7%) and CCSD(T) (5%) met our marks. The highest step of one atom's removal didn't predict the measured activation energies of eight whole etches of Si and SiO₂, and missed our mark. Three of those, all by halogens or their atoms, had a stage for which no path to a stable product was found, and the other five were off by 0.8 eV on average (about 80%). These checks, and any counts of repeated searches, are from calculations in our DFT code, another code. The quickest 26 of 28 steps that were searched afresh in both codes had the same sort of outcome, though in one a search found only a part of the path. Their r²SCAN+rVV10 barriers and other energies differed by a mean 0.018 eV (under 2%), and by at most 0.05 eV but for two reaction energies (0.13 and 0.28 eV), whose searches probably found different products. The other 2 weren't compared.", "In a random 44 steps with a whole barrier, a harder search from another seed moved that by a mean 0.04 eV (3%), and lowered no highest saddle by over 0.05 eV, but in two it found only a barrier 0.3 or 0.5 eV (5 or 48%) higher. Of 11 with no barrier, it gave a saddle in one. ", "Energies are electronic ones, extrapolated to no smearing, with no zero-point, thermal or entropy terms and no spin–orbit coupling. They hold for this slab and coverage, and the slab's size wasn't varied for this case.", "A surface that earlier steps prepared may not be in its lowest form. "], "reacting_bonds": {"mechanism_searched": "The reacting Ti atom gains F, and the O atom from which it parts gains H.", "site_and_mechanism": "directly", "bonds_to_form": ["Ti81–F114", "O85–H115"], "bonds_to_break": ["F114–H115", "Ti81–O85"]}, "outcome": "Two saddles were found on the path.", "values": [{"quantity": "barrier", "definition": "The energy of saddle 1 less that of the adsorbed complex. It's the path's largest rise from a minimum to a later saddle. The path itself starts 0.37 eV above the latter, and no barrier between those two was calculated.", "eV": {"r²SCAN+rVV10": 0.51, "HSE06-D3(BJ)": 0.65, "rev-vdW-DF2": 0.58, "RPBE": 0.7, "ωB97M-V on a cluster": 0.64, "r²SCAN+rVV10 on a finer k-mesh": 0.51}, "agreement": "The slab's 3 methods with dispersion span 0.14 eV, or 27% of r²SCAN+rVV10's value.", "zero_point_term_to_add_eV": {"r²SCAN+rVV10": -0.08}}, {"quantity": "saddle's energy from the gas", "definition": "The energy of saddle 1 less that of the reactants apart. It's negative where the saddle lies below the gas's level.", "eV": {"r²SCAN+rVV10": -0.21, "HSE06-D3(BJ)": -0.02, "rev-vdW-DF2": -0.09, "RPBE": 0.31, "ωB97M-V on a cluster": -0.03, "r²SCAN+rVV10 on a finer k-mesh": -0.21}, "agreement": "The slab's 3 methods with dispersion agree on the sign, and span 0.19 eV, or 90% of r²SCAN+rVV10's value. RPBE, without dispersion, has the opposite sign to r²SCAN+rVV10.", "zero_point_term_to_add_eV": {"r²SCAN+rVV10": 0.0}}, {"quantity": "reverse barrier", "definition": "The energy of saddle 1 less that of intermediate 1. It's the largest such rise on the way back from the path's end. Each method takes its own largest such value, among the sound states that it calculated, so in rev-vdW-DF2 and RPBE it's from the path's end to saddle 1.", "eV": {"r²SCAN+rVV10": 0.33, "HSE06-D3(BJ)": 0.35, "rev-vdW-DF2": 0.3, "RPBE": 0.44, "ωB97M-V on a cluster": 0.42, "r²SCAN+rVV10 on a finer k-mesh": 0.33}, "agreement": "The slab's 3 methods with dispersion span 0.05 eV, or 15% of r²SCAN+rVV10's value.", "zero_point_term_to_add_eV": {"r²SCAN+rVV10": -0.1}}, {"quantity": "adsorption energy", "definition": "The energy of the adsorbed complex less that of the reactants apart. It's negative where the gas binds, before it reacts. Only places near the reacting sites were searched.", "eV": {"r²SCAN+rVV10": -0.72, "HSE06-D3(BJ)": -0.67, "rev-vdW-DF2": -0.66, "RPBE": -0.39, "ωB97M-V on a cluster": -0.67, "r²SCAN+rVV10 on a finer k-mesh": -0.72}, "agreement": "The slab's 3 methods with dispersion agree on the sign, and span 0.06 eV, or 8% of r²SCAN+rVV10's value. RPBE, without dispersion, has the same sign as r²SCAN+rVV10.", "zero_point_term_to_add_eV": {"r²SCAN+rVV10": 0.09}}, {"quantity": "reaction energy", "definition": "The energy of the path's end less that of the reactants apart. It's negative where the step releases energy. The product is the minimum in which this path ends, and may not be the lowest.", "eV": {"r²SCAN+rVV10": -0.49, "HSE06-D3(BJ)": -0.34, "rev-vdW-DF2": -0.39, "RPBE": -0.12, "ωB97M-V on a cluster": -0.38, "r²SCAN+rVV10 on a finer k-mesh": -0.49}, "agreement": "The slab's 3 methods with dispersion agree on the sign, and span 0.15 eV, or 31% of r²SCAN+rVV10's value. RPBE, without dispersion, has the same sign as r²SCAN+rVV10.", "zero_point_term_to_add_eV": {"r²SCAN+rVV10": 0.1}}, {"quantity": "reaction energy to the lowest product found", "definition": "The same equation's energy, to the lowest product of a separate search over sites and conformers, which a learned potential proposed and DFT relaxed. No path to that product was calculated. This case's series take this value. Its route or site: directly. In it Ti81 is bonded to F112, F114, F111, O78, O98 and O105; O85 is bonded to H115 and Si61; F114 is bonded to Ti81; H115 is bonded to O85. The lowest product also has Ti81–O98 and Ti81–O105 formed, and O57–Ti81 parted, which its energy includes.", "eV": {"r²SCAN+rVV10": -0.59, "HSE06-D3(BJ)": -0.38, "rev-vdW-DF2": -0.48, "RPBE": -0.23, "r²SCAN+rVV10 on a finer k-mesh": -0.59}, "agreement": "The slab's 3 methods with dispersion agree on the sign, and span 0.21 eV, or 36% of r²SCAN+rVV10's value. RPBE, without dispersion, has the same sign as r²SCAN+rVV10."}], "rate_constants": {"about": "log₁₀ of rates in s⁻¹ over one saddle at one site, by harmonic transition-state theory. Each takes its method's energies, and r²SCAN+rVV10's quantum vibrations of the atoms that the zero-point terms cover, with those under 50 cm⁻¹ raised to that. The spread is that of the methods with dispersion. It isn't the whole error, since tunnelling, other paths, anharmonic motion and the other atoms' entropy are left out. None is given where a barrier is too low for the theory, or from a molecule that the method binds by under 3kT. They haven't been checked against measurements, and aren't rates of growth or etching.", "tables": [{"of": "From the gas over saddle 1. It's for a free site and an ideal gas at 1 Torr, and holds while adsorbed molecules mostly desorb again. None is given where they would mostly fill the site.", "rates": [{"celsius": 250, "log10_per_second": {"r²SCAN+rVV10": 4.6, "HSE06-D3(BJ)": 2.7, "rev-vdW-DF2": 3.4, "RPBE": -0.5, "ωB97M-V on a cluster": 2.8}, "spread_in_decades": 1.9}, {"celsius": 600, "log10_per_second": {"r²SCAN+rVV10": 3.7, "HSE06-D3(BJ)": 2.6, "rev-vdW-DF2": 3.0, "RPBE": 0.7, "ωB97M-V on a cluster": 2.7}, "spread_in_decades": 1.1}]}, {"of": "From the adsorbed complex over saddle 1. The molecule can desorb instead, so this doesn't rank gases by how readily they react.", "rates": [{"celsius": 25, "log10_per_second": {"r²SCAN+rVV10": 5.1, "HSE06-D3(BJ)": 2.7, "rev-vdW-DF2": 4.1, "RPBE": 2.0, "ωB97M-V on a cluster": 3.0}, "spread_in_decades": 2.4}, {"celsius": 250, "log10_per_second": {"r²SCAN+rVV10": 8.3, "HSE06-D3(BJ)": 7.0, "rev-vdW-DF2": 7.7, "RPBE": 6.5, "ωB97M-V on a cluster": 7.1}, "spread_in_decades": 1.3}, {"celsius": 600, "log10_per_second": {"r²SCAN+rVV10": 10.0, "HSE06-D3(BJ)": 9.2, "rev-vdW-DF2": 9.7, "RPBE": 9.0, "ωB97M-V on a cluster": 9.3}, "spread_in_decades": 0.8}]}, {"of": "Backwards from intermediate 1 over saddle 1. In RPBE another of the path's rises is larger, so there the step can be slower than this.", "rates": [{"celsius": 25, "log10_per_second": {"r²SCAN+rVV10": 8.5, "HSE06-D3(BJ)": 8.1, "rev-vdW-DF2": 9.4, "RPBE": 8.4, "ωB97M-V on a cluster": 6.9}, "spread_in_decades": 2.5}, {"celsius": 250, "log10_per_second": {"r²SCAN+rVV10": 10.2, "HSE06-D3(BJ)": 9.9, "rev-vdW-DF2": 10.7, "RPBE": 10.1, "ωB97M-V on a cluster": 9.3}, "spread_in_decades": 1.4}, {"celsius": 600, "log10_per_second": {"r²SCAN+rVV10": 11.1, "HSE06-D3(BJ)": 10.9, "rev-vdW-DF2": 11.4, "RPBE": 11.0, "ωB97M-V on a cluster": 10.5}, "spread_in_decades": 0.9}]}]}, "states": {"about": "All of these are r²SCAN+rVV10's, unless a key names another method. An atom's number is its place in the cell, and a bonded neighbour is any atom within about 1.3 times the sum of the covalent radii, which at a saddle can be a mere contact. Energies count from the surface before the step, with any arriving gas far away. An imaginary wavenumber is from DFT's curvature along a direction that the optimiser's model gave, so its size is roughly a lower limit. Stiff vibrations are the harmonic ones above 1300 cm⁻¹, of the atoms around the reacting bonds alone. A slab's gap and edges are those of the whole thin slab at its k-points, surface states and underside included, so they aren't the material's own. Where a molecule has no bound empty level, its LUMO is a state of its box. The dipole is the whole cell's, and is positive where its positive end is on top. Bader's charges are from VASP's smooth valence density, in basins that critic2 found, and in tests lay up to 0.23 e from those of our DFT code (about 6% of Si's, and 10% of H's). Bader's charges are left out where their basins were doubtful, and on a slab with covalent bonds between like atoms, where their signs can mislead. Hirshfeld's are on another scale, and are usually several times smaller. ", "in_order": [{"state": "the surface before the step", "is": "a minimum", "lengths_Å": {"Ti81–O85": 1.8}, "stiff_vibrations_per_cm": [3675], "bonded_neighbours_Å": {"Ti81": "F111 1.76, F112 1.82, O78 1.80, O85 1.80, O57 2.28", "O85": "Si61 1.61, Ti81 1.80"}, "bader_charges_e": {"Ti81": 2.39, "O85": -1.37}, "gap_eV": {"r²SCAN+rVV10": 4.55, "HSE06-D3(BJ)": 6.01}, "band_edges_from_the_vacuum_eV": {"r²SCAN+rVV10": {"highest_filled": -8.3, "lowest_empty": -3.74}, "HSE06-D3(BJ)": {"highest_filled": -9.24, "lowest_empty": -3.23}}, "dipole_e_Å": -0.35, "angles_deg": {"Ti81–O85–Si61": 154}}, {"state": "the arriving gas", "is": "a molecule of HF", "lengths_Å": {"F114–H115": 0.92}, "stiff_vibrations_per_cm": [4055], "bonded_neighbours_Å": {"F114": "H115 0.92", "H115": "F114 0.92"}, "bader_charges_e": {"F114": -0.77, "H115": 0.77}, "homo_lumo_gap_eV": {"r²SCAN+rVV10": 9.72, "HSE06-D3(BJ)": 10.73}}, {"state": "the adsorbed complex", "is": "a minimum off the path, the lowest that was found with the gas whole, which may lie at another site", "energy_eV": -0.72, "lengths_Å": {"F114–H115": 0.98, "H115–O105": 1.49, "F114–H102": 1.85}, "stiff_vibrations_per_cm": [2908, 3669], "bonded_neighbours_Å": {"H102": "O98 0.97", "O105": "H108 0.97, Si82 1.66", "F114": "H115 0.98", "H115": "F114 0.98"}, "bader_charges_e": {"H102": 0.68, "O105": -1.48, "F114": -0.83, "H115": 0.8, "sum over the atoms from the gas": -0.04}, "gap_eV": {"r²SCAN+rVV10": 4.54, "HSE06-D3(BJ)": 5.99}, "dipole_e_Å": -0.47}, {"state": "the path's start", "is": "a minimum", "energy_eV": -0.36, "lengths_Å": {"Ti81–F114": 2.32, "O85–H115": 2.1, "F114–H115": 0.94, "Ti81–O85": 1.85}}, {"state": "saddle 1", "is": "a saddle", "energy_eV": -0.21, "lengths_Å": {"Ti81–F114": 2.06, "O85–H115": 1.23, "F114–H115": 1.13, "Ti81–O85": 2.01}, "angles_deg": {"H115–F114–Ti81": 75, "O85–Ti81–F114": 67, "F114–H115–O85": 142, "Ti81–O85–H115": 76}, "imaginary_wavenumber_per_cm": 505, "stiff_vibrations_per_cm": [1795, 3680], "bonded_neighbours_Å": {"Ti81": "F111 1.76, F112 1.82, F114 2.06, O78 1.79, O85 2.01, O57 2.28", "O85": "H115 1.23, Si61 1.63, Ti81 2.01", "F114": "H115 1.13, Ti81 2.06", "H115": "F114 1.13, O85 1.23"}, "bader_charges_e": {"Ti81": 2.42, "O85": -1.45, "F114": -0.73, "H115": 0.69, "sum over the atoms from the gas": -0.04}, "gap_eV": {"r²SCAN+rVV10": 4.07, "HSE06-D3(BJ)": 5.53}, "dipole_e_Å": -0.46}, {"state": "intermediate 1", "is": "a minimum", "energy_eV": -0.54, "lengths_Å": {"Ti81–F114": 1.83, "O85–H115": 0.98, "F114–H115": 1.86, "Ti81–O85": 2.19}, "stiff_vibrations_per_cm": [3575, 3734], "bonded_neighbours_Å": {"Ti81": "F111 1.76, F112 1.81, F114 1.83, O78 1.85, O85 2.19, O57 2.27", "O85": "H115 0.98, Si61 1.66, Ti81 2.19", "F114": "Ti81 1.83", "H115": "O85 0.98"}, "bader_charges_e": {"Ti81": 2.44, "O85": -1.45, "F114": -0.67, "H115": 0.68, "sum over the atoms from the gas": 0.02}, "gap_eV": {"r²SCAN+rVV10": 4.23, "HSE06-D3(BJ)": 5.71}, "dipole_e_Å": -0.43}, {"state": "saddle 2", "is": "a saddle", "energy_eV": -0.28, "lengths_Å": {"Ti81–F114": 1.78, "O85–H115": 0.97, "F114–H115": 1.8, "Ti81–O85": 2.96}, "angles_deg": {"H115–F114–Ti81": 104, "O85–Ti81–F114": 57, "F114–H115–O85": 126, "Ti81–O85–H115": 73}, "stiff_vibrations_per_cm": [3687, 3729], "bonded_neighbours_Å": {"Ti81": "F111 1.77, F114 1.78, F112 1.79, O78 1.82, O57 2.40", "O85": "H115 0.97, Si61 1.62", "F114": "Ti81 1.78", "H115": "O85 0.97"}, "bader_charges_e": {"Ti81": 2.42, "O85": -1.47, "F114": -0.63, "H115": 0.68, "sum over the atoms from the gas": 0.05}, "gap_eV": {"r²SCAN+rVV10": 3.87, "HSE06-D3(BJ)": 5.35}, "dipole_e_Å": -0.21}, {"state": "the path's end", "is": "a minimum", "energy_eV": -0.49, "lengths_Å": {"Ti81–F114": 1.78, "O85–H115": 0.96, "F114–H115": 1.85, "Ti81–O85": 3.43}, "stiff_vibrations_per_cm": [3488, 3765], "bonded_neighbours_Å": {"Ti81": "F114 1.78, F112 1.79, F111 1.79, O78 1.79, O98 2.26", "O85": "H115 0.96, Si61 1.62", "F114": "Ti81 1.78", "H115": "O85 0.96"}, "bader_charges_e": {"Ti81": 2.4, "O85": -1.5, "F114": -0.63, "H115": 0.71, "sum over the atoms from the gas": 0.08}, "gap_eV": {"r²SCAN+rVV10": 3.73, "HSE06-D3(BJ)": 5.18}, "dipole_e_Å": -0.06, "other_bonds_since_the_reactants": "Ti81–O98 formed, and O57–Ti81 parted"}]}, "structures": {"about": "Positions in Å of the reacting groups and the atoms that hold them, with the vacuum along +z. The minima and saddles are r²SCAN+rVV10's. The slab is periodic in its plane, so two bonded atoms may be printed a cell apart.", "the path's start": "O57 5.39 11.34 11.53; Si61 7.39 14.14 11.86; O78 3.59 13.17 12.47; Ti81 4.91 12.49 13.45; O85 6.38 13.48 12.91; O98 1.40 11.22 13.87; F111 4.49 13.24 14.99; F112 4.36 10.78 13.87; F114 6.72 11.64 14.64; H115 7.37 12.20 14.25", "saddle 1": "O57 5.41 11.29 11.61; Si61 7.44 14.14 11.84; O78 3.65 13.13 12.44; Ti81 4.87 12.39 13.52; O85 6.47 13.47 12.95; O98 1.33 11.21 13.86; F111 4.38 13.24 14.98; F112 4.20 10.76 13.93; F114 6.63 11.76 14.40; H115 6.93 12.64 13.75", "saddle 2": "O57 5.23 11.15 11.74; Si61 7.49 14.21 11.80; O78 3.55 12.99 12.48; Ti81 4.21 11.90 13.78; O85 6.40 13.66 12.86; O98 1.45 11.33 13.66; F111 3.38 12.66 15.15; F112 3.88 10.16 14.00; F114 5.83 11.90 14.53; H115 6.72 13.18 13.63", "the path's end": "O57 5.12 11.04 11.63; Si61 7.45 14.10 11.83; O78 3.35 12.94 12.61; Ti81 3.48 12.15 14.22; O85 6.33 13.31 12.69; O98 1.46 11.30 13.69; F111 2.42 12.95 15.43; F112 3.86 10.42 14.43; F114 4.99 12.80 14.88; H115 6.28 13.31 13.66"}, "run_times": ["search for the lowest product with the learned potential PET-MAD and D3(BJ), 4 runs (113 to 115 atoms): 308 to 870 s each on 16 vCPUs (AMD EPYC).", "relaxations with the learned potential PET-MAD and D3(BJ) (113 atoms): 466 s on 8 vCPUs (AMD EPYC).", "search for the step's paths with the learned potential PET-MAD and D3(BJ) (115 atoms): 5,432 s on 16 vCPUs (AMD EPYC).", "starts for a second search with the learned potential PET-MAD and D3(BJ) (115 atoms): 426 s on 8 vCPUs (AMD EPYC).", "searches for saddles and their ends with a learned potential, and not DFT (115 atoms): 124 s on one shared H100.", "single points on a second search's paths with the learned potential PET-MAD and D3(BJ) (115 atoms): 244 s on 4 vCPUs (AMD EPYC).", "first guesses at the step's saddles with the learned potential PET-MAD and D3(BJ) (115 atoms): 270 s on 16 vCPUs (Intel Xeon).", "relaxations with a learned potential, and not DFT (115 atoms): 54 s on one shared H100.", "checks of the proposed structures with the learned potential PET-MAD and D3(BJ) (115 atoms): 27 s on 8 vCPUs (AMD EPYC).", "single points of a molecule or a capped cluster in HSE06-D3(BJ), ωB97M-V, r²SCAN+rVV10, in a triple-zeta basis, in PySCF, 6 runs (22 to 24 atoms): 169 to 234 s each on 16 vCPUs (AMD EPYC, Intel Xeon).", "single points of a molecule or a capped cluster in HSE06-D3(BJ), ωB97M-V, r²SCAN+rVV10, in a triple-zeta basis, in PySCF (2 atoms): 10 s on 8 vCPUs (AMD EPYC)."]}